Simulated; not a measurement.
{"formula": "Zn2GaTaN4", "space_group": "Pmn2_1", "property": "Pockels effect", "method": {"name": "r²SCAN perturbation theory for χ⁽²⁾, the Raman tensors, the Born charges and the vibrations at Γ, in a clamped cell at 0 K and at low optical frequency", "program": "The DFT code, with our own scripts for combining those by Veithen, Gonze and Ghosez's formula", "known_error": "In our tests on ten bulk crystals with gaps over 1.5 eV in r²SCAN, a main entry was typically 16% from the measured one and 0.6 to 1.3 times it, but three or four times off against films of AlN and GaN, and other entries were rougher."}, "notes": ["r is in Voigt's notation, with x, y and z along a, b and c. Symmetry gives the entries that aren't listed, and all change sign in the inverted crystal.", "Each largest value is over all polarisations of the light and directions of the field. The field's sense, which isn't given, is the one that makes r positive, and its parts' signs follow that.", "A field E changes the refractive index n by −n³rE/2.", "The values leave out spin–orbit coupling.", "The remaining notes are on the crystal's structure and ground state.", "The gap in r²SCAN is typically 20 to 30% too narrow, by our tests."], "structure": {"cell": {"a": 6.546, "b": 5.661, "c": 5.277}, "sites": [["Zn", "4b", 0.2498, 0.1685, 0], ["Ga", "2a", 0, 0.6732, -0.0002], ["Ta", "2a", 0, 0.3335, 0.5006], ["N", "2a", 0, 0.3498, 0.134], ["N", "2a", 0, 0.6536, 0.6306], ["N", "4b", 0.2503, 0.1735, 0.6117]], "relaxed_in": "r²SCAN", "starting_structure": "a calculated one from the Alexandria database"}, "values": {"largest_r_pm_per_V": 1.58, "largest_n3r_pm_per_V": 24.7, "largest_n3r_over_the_permittivity_along_the_field_pm_per_V": 1.96, "of_the_largest_r": {"light_polarised": "along c", "field": "along c", "electrons_part_pm_per_V": 1.54, "ions_part_pm_per_V": 0.04, "clamped_permittivity_along_the_field": 12.6, "vibrations_that_give_most": [{"frequency_cm-1": 495, "part_pm_per_V": -0.25, "kinetic_energy": "89% on N"}, {"frequency_cm-1": 688, "part_pm_per_V": 0.23, "kinetic_energy": "94% on N"}, {"frequency_cm-1": 443, "part_pm_per_V": -0.16, "kinetic_energy": "90% on N"}]}, "r_pm_per_V": {"r33": 1.58, "r51": -1.34, "r13": -1.23, "r23": -1.19, "r42": -1.15}, "electrons_parts_pm_per_V": {"r33": 1.54, "r51": -0.86, "r13": -0.91, "r23": -1.06, "r42": -0.98}, "ions_parts_pm_per_V": {"r33": 0.04, "r51": -0.48, "r13": -0.32, "r23": -0.13, "r42": -0.17}, "refractive_indices_for_light_polarised": {"along a": 2.435, "along b": 2.408, "along c": 2.499}}, "ground_state": {"method": "r²SCAN", "program": "dft", "energy_above_hull_meV_per_atom": 2, "magnetic_order": "none"}, "notes_on_the_results": {"notes": ["The electrons' response keeps r²SCAN's own gap, which is about 3.0 eV on its k-mesh, though a mesh can miss the band edges. The cell is clamped, as above its acoustic resonances, so the part that a piezoelectric strain adds is left out.", "The product n³r is largest for about the same light and field as r.", "The ratio of n³r to the clamped permittivity along the field is largest for about the same light and field as r."]}, "run_times": {"this_property": ["r²SCAN DFPT Raman tensors and χ⁽²⁾ with their ground state (16 atoms, 3×3×3 k-mesh, 80-point k-mesh for the density and further k-points of its own for the field's response): 1.9 min on 16 vCPUs (AMD EPYC).", "r²SCAN DFPT Γ-point phonons, permittivity and Born charges with their ground state (16 atoms, 48 k-points, further k-points of its own for the field's response): 40 s on 16 vCPUs (AMD EPYC).", "Together these used 42 vCPU-minutes."]}}